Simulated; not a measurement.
{"material": "amorphous ZrO₂ on monolayer WS₂", "family": "amorphous insulators on monolayer channels", "design": {"channel": "WS2", "host": "Zr", "guest": null, "share": 0.2, "nitrogen": 0}, "what": "one periodic stack of amorphous ZrO₂ and monolayer WS₂, with two interfaces", "formula": "W12Zr37H8O78S24", "method": "A stack is periodic, with one perfect trigonal prismatic sheet of 12 formula units between the two faces of a film of the insulator. The film was melted and quenched alone by the learned potential PET-MAD, with every mass set to 25 u, and four hydrogens on each face, which extra anions balance (two H₂O in an oxide). Restraints kept it within 21 Å, the anions apart, and each hydrogen on an anion near its face. That potential, with D3's dispersion, laid the sheet on the film and set the stack's height. Then r²SCAN+rVV10 relaxed its atoms for up to about eight steps at Γ, and r²SCAN at one other k-point lined up the sheet and the film's middle by the potentials at their atoms. The insulator's edges are medians over 6 cells of the glass alone, which PET-MAD quenched and r²SCAN relaxed. They are from PBE0 with 1/ε∞ of exact exchange, in one snapshot of PET-MAD's zero-point and 300 K vibrations. The sheet is cut from the 2H crystal, as r²SCAN+rVV10 relaxes that. Its edges are the free sheet's in HSE06, each moved as spin–orbit coupling moves r²SCAN's. The code is our DFT code, but for the crystal, the spin–orbit shifts and the glass's ε∞, which are VASP's.", "check_against_measurements": {"summary": "This method failed its check, against 20 barriers for holes by photoemission on MoS₂ and WS₂ of one or more layers. A change of insulator was 1.31 eV off (root mean square), where 0.5 was allowed and predicting no change gives 1.28. The values were 1.0 eV off, and the worst, one each of TiO₂ and ZnO, 2.5 eV. Three changes of channel on silica were 0.95 eV off, against 0.57. Six conduction edges by internal photoemission were from 0.4 eV too low to 1.4 eV too high. These figures are from before hydrogen was tethered to the anions in the melt. The channel's gap, which the barrier for electrons subtracts, is unchecked, as are the density, the permittivity and the bonds.", "properties": {}}, "caveats": ["The barriers rest on the dipoles of the film's faces, which the potential and the assumed amount of hydrogen set, and the standard errors leave that out. The potential feels no long-range field, and nothing keeps a film unpolarised. So a stack's barriers are for the film's middle, between faces whose own can differ by 2 eV. An insulator that is grown on a sheet may meet it quite differently, and its screening of the sheet's gap isn't included.", "A stack has a gap if r²SCAN gives it over 0.3 eV at its one k-point. The others are averaged in, and the mean is unsound if they are the majority.", "By our own rule, a cell is partly crystallised if its cations' strongest Bragg peak is over half a perfect crystal's. Glassy ones have 0.15 to 0.4 of it, and some lie between.", "The hybrid's gaps of these glasses can miss those of real films by about 2 eV either way. Silica's is 9.9 eV against a measured 8.9 (Afanas'ev and Stesmans, 2000).", "The quick quench leaves defects in some films, such as molecules of water, or silicon with under four anions."], "against_photoemission": "In this design's mean, the barrier for holes is 0.22 eV below one group's measured value.", "this_stack": {"electron_barrier_ev": 1.342, "hole_barrier_ev": 2.015, "r2scan_gap_at_one_k_point_ev": 2.502}, "mean_of_all_stacks": {"electron_barrier_ev": 1.363, "hole_barrier_ev": 1.994, "percent_with_a_gap": 100.0}, "partly_crystallised": false, "strongest_bragg_peak_of_the_cations": 0.392, "closest_pair_across_without_hydrogen": {"atoms": "S–O", "angstrom": 3.13}, "hydrogens_on_no_anion": 0, "oxygens_with_two_or_more_hydrogens": 0, "quench_ps": 14.4, "structure_from_learned_potential": {"lattice_angstrom": [[10.97, 0.0, 0.0], [-5.485, 9.5, 0.0], [0.0, 0.0, 25.371]], "sites_fractional": [["W", 0.1605, 0.6623, 0.0581], ["S", 0.8277, 0.3287, 0.9971], ["S", 0.8276, 0.329, 0.1197], ["W", 0.3274, 0.9955, 0.0582], ["S", 0.9938, 0.6617, 0.9965], ["S", 0.9947, 0.6632, 0.1193], ["W", 0.1619, 0.1618, 0.0585], ["S", 0.8267, 0.8273, 0.9975], ["S", 0.8282, 0.8286, 0.12], ["W", 0.3272, 0.4952, 0.0578], ["S", 0.9949, 0.1627, 0.9977], ["S", 0.9947, 0.1625, 0.1199], ["W", 0.494, 0.8285, 0.0583], ["S", 0.1603, 0.4952, 0.9965], ["S", 0.1613, 0.4964, 0.1196], ["W", 0.4944, 0.3286, 0.0585], ["S", 0.1611, 0.9957, 0.9963], ["S", 0.161, 0.9952, 0.1199], ["W", 0.6605, 0.6617, 0.0588], ["S", 0.328, 0.3287, 0.9966], ["S", 0.3277, 0.3299, 0.1198], ["W", 0.8276, 0.9947, 0.0588], ["S", 0.4949, 0.6625, 0.9966], ["S", 0.4924, 0.6613, 0.1194], ["W", 0.6605, 0.1617, 0.0586], ["S", 0.3278, 0.8287, 0.9967], ["S", 0.3271, 0.8284, 0.1197], ["W", 0.8276, 0.4958, 0.0584], ["S", 0.4947, 0.1623, 0.9969], ["S", 0.4938, 0.1619, 0.1201], ["W", 0.9949, 0.8292, 0.0581], ["S", 0.6612, 0.4959, 0.9971], ["S", 0.6613, 0.496, 0.1202], ["W", 0.9944, 0.3294, 0.0586], ["S", 0.6613, 0.9953, 0.9971], ["S", 0.6607, 0.9944, 0.12], ["O", 0.9962, 0.2903, 0.6307], ["O", 0.0238, 0.7217, 0.6642], ["O", 0.5296, 0.8105, 0.32], ["O", 0.8759, 0.5023, 0.4727], ["O", 0.9026, 0.9768, 0.3668], ["Zr", 0.1423, 0.1853, 0.6223], ["Zr", 0.1627, 0.8876, 0.4695], ["O", 0.2389, 0.0159, 0.7432], ["O", 0.4992, 0.5478, 0.7558], ["O", 0.3282, 0.5361, 0.2783], ["O", 0.7565, 0.0949, 0.3526], ["O", 0.1074, 0.3898, 0.4266], ["O", 0.1478, 0.9516, 0.3932], ["Zr", 0.1489, 0.3424, 0.5039], ["O", 0.8539, 0.2986, 0.4204], ["O", 0.6464, 0.5244, 0.4378], ["O", 0.8481, 0.982, 0.8958], ["Zr", 0.6209, 0.1653, 0.3743], ["Zr", 0.7839, 0.2977, 0.4958], ["Zr", 0.9846, 0.4884, 0.6144], ["O", 0.3597, 0.8996, 0.6632], ["O", 0.9736, 0.644, 0.371], ["O", 0.7844, 0.0124, 0.4483], ["O", 0.9529, 0.7628, 0.2886], ["O", 0.2545, 0.3674, 0.6718], ["Zr", 0.8827, 0.586, 0.7297], ["O", 0.5538, 0.0962, 0.7183], ["O", 0.7173, 0.9943, 0.6516], ["Zr", 0.2333, 0.4665, 0.3477], ["O", 0.0623, 0.1307, 0.4572], ["O", 0.4477, 0.2631, 0.3753], ["Zr", 0.029, 0.5269, 0.4169], ["O", 0.4732, 0.1638, 0.602], ["Zr", 0.7094, 0.2223, 0.7693], ["O", 0.0858, 0.9005, 0.8589], ["O", 0.4724, 0.7693, 0.5524], ["Zr", 0.8201, 0.1318, 0.5891], ["O", 0.0372, 0.4527, 0.3346], ["Zr", 0.0221, 0.6063, 0.293], ["O", 0.483, 0.3108, 0.6813], ["O", 0.1845, 0.0275, 0.6352], ["Zr", 0.2572, 0.6782, 0.5378], ["O", 0.5792, 0.591, 0.5269], ["O", 0.2448, 0.2989, 0.5613], ["O", 0.6369, 0.0983, 0.5365], ["O", 0.9253, 0.9831, 0.7882], ["O", 0.8724, 0.2223, 0.7428], ["O", 0.823, 0.7743, 0.5475], ["O", 0.6671, 0.9018, 0.7501], ["Zr", 0.37, 0.8388, 0.3421], ["O", 0.0858, 0.9189, 0.534], ["O", 0.3633, 0.913, 0.5107], ["Zr", 0.0613, 0.8959, 0.783], ["O", 0.1454, 0.2462, 0.3567], ["O", 0.1981, 0.4384, 0.7733], ["O", 0.9078, 0.6095, 0.573], ["Zr", 0.609, 0.4551, 0.3624], ["O", 0.5663, 0.7727, 0.843], ["Zr", 0.4608, 0.492, 0.6822], ["O", 0.1437, 0.695, 0.4727], ["O", 0.0778, 0.7155, 0.7639], ["O", 0.364, 0.7401, 0.743], ["Zr", 0.3795, 0.6016, 0.7961], ["Zr", 0.8424, 0.9351, 0.7089], ["Zr", 0.532, 0.8912, 0.693], ["O", 0.6462, 0.7497, 0.2265], ["O", 0.4412, 0.5232, 0.3705], ["O", 0.8005, 0.4499, 0.667], ["Zr", 0.1973, 0.7215, 0.6968], ["Zr", 0.4655, 0.1391, 0.5218], ["Zr", 0.6316, 0.7352, 0.5872], ["O", 0.581, 0.479, 0.2797], ["O", 0.7709, 0.4253, 0.778], ["O", 0.0206, 0.1154, 0.6947], ["Zr", 0.9073, 0.9662, 0.5024], ["O", 0.799, 0.3149, 0.5849], ["Zr", 0.7709, 0.5942, 0.5053], ["Zr", 0.5336, 0.6408, 0.2873], ["O", 0.8675, 0.76, 0.7418], ["O", 0.5945, 0.1935, 0.4544], ["Zr", 0.9341, 0.8135, 0.3684], ["O", 0.9707, 0.0574, 0.5788], ["O", 0.4597, 0.0425, 0.3281], ["O", 0.697, 0.1094, 0.8315], ["O", 0.633, 0.3675, 0.5325], ["O", 0.7097, 0.7091, 0.3488], ["O", 0.0531, 0.5063, 0.6963], ["O", 0.7162, 0.3642, 0.3449], ["O", 0.3097, 0.5549, 0.4964], ["Zr", 0.6366, 0.3688, 0.616], ["O", 0.9194, 0.2166, 0.5164], ["O", 0.2547, 0.6488, 0.3846], ["Zr", 0.6815, 0.8855, 0.3794], ["O", 0.0791, 0.4754, 0.5426], ["Zr", 0.4723, 0.5506, 0.457], ["O", 0.3356, 0.555, 0.8726], ["O", 0.2179, 0.7522, 0.2875], ["Zr", 0.3688, 0.0899, 0.6804], ["O", 0.5114, 0.7031, 0.6569], ["Zr", 0.751, 0.9629, 0.8293], ["Zr", 0.0681, 0.328, 0.7154], ["Zr", 0.2561, 0.181, 0.4058], ["O", 0.914, 0.7958, 0.4527], ["O", 0.3084, 0.1005, 0.4724], ["O", 0.5188, 0.9375, 0.4107], ["O", 0.8228, 0.8186, 0.6435], ["O", 0.5843, 0.7624, 0.4455], ["O", 0.6079, 0.5384, 0.623], ["Zr", 0.947, 0.1809, 0.3978], ["Zr", 0.9837, 0.8183, 0.6035], ["O", 0.1962, 0.6598, 0.6147], ["O", 0.7268, 0.9312, 0.5441], ["Zr", 0.5655, 0.9159, 0.4913], ["O", 0.9413, 0.5159, 0.2265], ["O", 0.3182, 0.3447, 0.456], ["H", 0.904, 0.775, 0.2594], ["H", 0.6607, 0.8313, 0.2074], ["H", 0.8791, 0.4382, 0.2043], ["H", 0.5529, 0.4003, 0.2565], ["H", 0.8882, 0.0366, 0.9271], ["H", 0.0344, 0.9237, 0.884], ["H", 0.5395, 0.7389, 0.8788], ["H", 0.2495, 0.4763, 0.885]]}, "structure_after_r2scan": {"lattice_angstrom": [[10.97, 0.0, 0.0], [-5.485, 9.5, 0.0], [0.0, 0.0, 25.371]], "sites_fractional": [["W", 0.1724, 0.6253, 0.0643], ["S", 0.8383, 0.2917, 0.0031], ["S", 0.8387, 0.2924, 0.1269], ["W", 0.3388, 0.9583, 0.0648], ["S", 0.0052, 0.6249, 0.0025], ["S", 0.0069, 0.6262, 0.1261], ["W", 0.1724, 0.1248, 0.0648], ["S", 0.8384, 0.7915, 0.0028], ["S", 0.8396, 0.7911, 0.1265], ["W", 0.3381, 0.4578, 0.0643], ["S", 0.0058, 0.1257, 0.0035], ["S", 0.0056, 0.125, 0.1267], ["W", 0.5046, 0.7909, 0.0649], ["S", 0.1712, 0.4578, 0.0026], ["S", 0.1723, 0.4589, 0.1265], ["W", 0.5052, 0.2917, 0.0647], ["S", 0.1726, 0.9587, 0.0027], ["S", 0.1721, 0.958, 0.1266], ["W", 0.6718, 0.625, 0.0648], ["S", 0.3387, 0.2911, 0.0027], ["S", 0.3386, 0.2919, 0.1266], ["W", 0.8386, 0.9578, 0.065], ["S", 0.5053, 0.625, 0.0027], ["S", 0.5037, 0.6232, 0.1263], ["W", 0.6718, 0.1254, 0.0651], ["S", 0.3392, 0.792, 0.0026], ["S", 0.3382, 0.7912, 0.1267], ["W", 0.839, 0.459, 0.0649], ["S", 0.5057, 0.1251, 0.003], ["S", 0.5048, 0.1251, 0.1268], ["W", 0.0059, 0.7919, 0.0644], ["S", 0.6721, 0.4585, 0.003], ["S", 0.6717, 0.4585, 0.1267], ["W", 0.0051, 0.2922, 0.065], ["S", 0.6713, 0.9584, 0.0035], ["S", 0.6717, 0.9579, 0.1267], ["O", 0.9909, 0.3009, 0.6297], ["O", 0.9997, 0.7197, 0.6712], ["O", 0.5285, 0.8221, 0.3156], ["O", 0.8815, 0.5173, 0.4753], ["O", 0.8996, 0.9909, 0.367], ["Zr", 0.1414, 0.1931, 0.6184], ["Zr", 0.1628, 0.9003, 0.4677], ["O", 0.2213, 0.9671, 0.7332], ["O", 0.5014, 0.56, 0.7529], ["O", 0.327, 0.5474, 0.2755], ["O", 0.7525, 0.1088, 0.3505], ["O", 0.1031, 0.4019, 0.4249], ["O", 0.1436, 0.9633, 0.3926], ["Zr", 0.1526, 0.3586, 0.5026], ["O", 0.8494, 0.3159, 0.4175], ["O", 0.64, 0.5314, 0.4349], ["O", 0.8448, 0.9754, 0.8929], ["Zr", 0.6078, 0.1683, 0.371], ["Zr", 0.7781, 0.3075, 0.4928], ["Zr", 0.9875, 0.5013, 0.6136], ["O", 0.3568, 0.9006, 0.6589], ["O", 0.9703, 0.6561, 0.369], ["O", 0.7792, 0.0284, 0.4472], ["O", 0.9467, 0.7788, 0.2868], ["O", 0.2552, 0.3744, 0.6674], ["Zr", 0.855, 0.5913, 0.7323], ["O", 0.5507, 0.1005, 0.7157], ["O", 0.7147, 0.0009, 0.6475], ["Zr", 0.2268, 0.4752, 0.3437], ["O", 0.0578, 0.142, 0.4565], ["O", 0.4392, 0.2623, 0.3748], ["Zr", 0.0255, 0.5377, 0.4148], ["O", 0.4852, 0.1765, 0.6009], ["Zr", 0.7082, 0.2334, 0.7657], ["O", 0.0869, 0.9235, 0.8568], ["O", 0.4701, 0.7848, 0.5507], ["Zr", 0.8195, 0.1453, 0.5857], ["O", 0.0313, 0.4642, 0.3308], ["Zr", 0.0063, 0.614, 0.2922], ["O", 0.4866, 0.3205, 0.6797], ["O", 0.1973, 0.0476, 0.6315], ["Zr", 0.2576, 0.7005, 0.535], ["O", 0.5737, 0.6027, 0.5245], ["O", 0.2487, 0.3115, 0.5586], ["O", 0.6385, 0.1105, 0.5354], ["O", 0.9307, 0.0023, 0.7838], ["O", 0.8791, 0.2495, 0.7391], ["O", 0.8219, 0.779, 0.5459], ["O", 0.6696, 0.9147, 0.7469], ["Zr", 0.3627, 0.8431, 0.3361], ["O", 0.0794, 0.9228, 0.5326], ["O", 0.3644, 0.929, 0.5053], ["Zr", 0.0495, 0.8989, 0.782], ["O", 0.1394, 0.2573, 0.3554], ["O", 0.2034, 0.4509, 0.7694], ["O", 0.8626, 0.5888, 0.5787], ["Zr", 0.5953, 0.4549, 0.3604], ["O", 0.5677, 0.7835, 0.8393], ["Zr", 0.4599, 0.4985, 0.68], ["O", 0.1436, 0.7064, 0.4696], ["O", 0.0454, 0.705, 0.7694], ["O", 0.3599, 0.757, 0.7434], ["Zr", 0.3809, 0.617, 0.7929], ["Zr", 0.8437, 0.9484, 0.704], ["Zr", 0.5276, 0.8961, 0.6905], ["O", 0.6685, 0.766, 0.2305], ["O", 0.4377, 0.5315, 0.366], ["O", 0.7989, 0.4456, 0.6719], ["Zr", 0.1879, 0.7568, 0.704], ["Zr", 0.4641, 0.1536, 0.52], ["Zr", 0.6314, 0.7476, 0.585], ["O", 0.5865, 0.4923, 0.278], ["O", 0.749, 0.427, 0.7801], ["O", 0.0237, 0.1283, 0.6911], ["Zr", 0.9047, 0.9708, 0.5003], ["O", 0.8009, 0.3293, 0.5829], ["Zr", 0.7616, 0.6004, 0.5018], ["Zr", 0.5331, 0.6503, 0.286], ["O", 0.8493, 0.7703, 0.7438], ["O", 0.5867, 0.1917, 0.4525], ["Zr", 0.9261, 0.8249, 0.3665], ["O", 0.9724, 0.0804, 0.5722], ["O", 0.4516, 0.0463, 0.3232], ["O", 0.7051, 0.1214, 0.8276], ["O", 0.6274, 0.3741, 0.5287], ["O", 0.7075, 0.7262, 0.3489], ["O", 0.0964, 0.5414, 0.6859], ["O", 0.7072, 0.3696, 0.3435], ["O", 0.3064, 0.5721, 0.4906], ["Zr", 0.6503, 0.3892, 0.6142], ["O", 0.9223, 0.2451, 0.5131], ["O", 0.2512, 0.6566, 0.3809], ["Zr", 0.6783, 0.8994, 0.3765], ["O", 0.1072, 0.4938, 0.5527], ["Zr", 0.4676, 0.5657, 0.4541], ["O", 0.3269, 0.5751, 0.8689], ["O", 0.2052, 0.7541, 0.2834], ["Zr", 0.3764, 0.0988, 0.6732], ["O", 0.5111, 0.7119, 0.6548], ["Zr", 0.7544, 0.9731, 0.8257], ["Zr", 0.0741, 0.347, 0.7107], ["Zr", 0.2466, 0.1896, 0.4049], ["O", 0.9077, 0.8034, 0.4507], ["O", 0.3015, 0.1143, 0.4732], ["O", 0.5134, 0.9448, 0.4061], ["O", 0.8355, 0.8343, 0.6404], ["O", 0.585, 0.7767, 0.4432], ["O", 0.6098, 0.5516, 0.622], ["Zr", 0.9405, 0.1935, 0.3979], ["Zr", 0.9823, 0.8007, 0.5998], ["O", 0.1442, 0.7195, 0.5961], ["O", 0.7263, 0.9398, 0.5409], ["Zr", 0.5664, 0.9321, 0.4873], ["O", 0.8646, 0.5111, 0.2358], ["O", 0.3158, 0.3591, 0.4529], ["H", 0.8862, 0.782, 0.2597], ["H", 0.686, 0.8498, 0.2121], ["H", 0.8191, 0.4151, 0.2242], ["H", 0.6597, 0.4915, 0.2568], ["H", 0.8647, 0.0135, 0.9279], ["H", 0.0296, 0.9395, 0.8818], ["H", 0.5386, 0.7525, 0.8751], ["H", 0.2387, 0.4983, 0.8808]]}, "definitions": "The barrier for holes is the channel's valence edge less the insulator's, and that for electrons is the insulator's conduction edge less the channel's. By our own rule, the glass's valence edge passes over one filled level for every 20 anions, which in oxides usually puts it 0.2 to 0.7 eV under the highest, and with nitrogen can put it further. Its conduction edge passes over up to as many empty levels that are spread over fewer than ten atoms.", "run_times": ["r²SCAN and HSE06 on the channel in our DFT code, 2 runs (3 to 12 atoms): 22 to 28 s each on 16 vCPUs (AMD EPYC, Intel Xeon).", "melt, quench and vibrations of the glass with PET-MAD, 6 runs (99 atoms): 888 to 1,535 s each on 4 vCPUs (AMD EPYC, Intel Xeon).", "r²SCAN relaxation of the glass in our DFT code, 6 runs (99 atoms): 70 to 394 s each on 16 vCPUs (AMD EPYC, Intel Xeon).", "levels of the glass in our DFT code, once with HSE06 and twice with dielectric-dependent PBE0, 6 runs (99 atoms): 195 to 486 s each on 16 vCPUs (AMD EPYC, Intel Xeon).", "melt and quench of the film with PET-MAD, 16 runs (123 atoms): 1,994 to 2,267 s each on 4 vCPUs (AMD EPYC).", "relaxation of the sheet on the film with PET-MAD and D3, 16 runs (159 atoms): 308 to 803 s each on 4 vCPUs (AMD EPYC, Intel Xeon).", "r²SCAN+rVV10 relaxation of the stack in our DFT code, 16 runs (159 atoms): 62 to 184 s each on 16 vCPUs (AMD EPYC, Intel Xeon)."]}